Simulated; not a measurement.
{"formula": "LaScCu2Ge2", "space_group": "P-3m1", "property": "orbital make-up of the electronic states", "method": {"name": "r²SCAN, with Löwdin's projections of the states", "program": "our DFT code", "known_error": "In our tests on 61 crystals, our DFT code and VASP agreed within 0.05 eV on a centre and 1 point on a share nine times in ten, but another choice of orbitals often changes a share by 10 to 60% of itself, and typically moves a centre by 0.1 eV, or by 0.3 for an early metal's d and 0.7 for a metal's p."}, "notes": ["Our DFT code projects the states on free atoms' orbitals, made orthogonal by Löwdin's method, and our own script averages over energy, so counts and shares are approximate.", "A shell's centre is the mean energy of the middle 80% of its filled states, over all its element's atoms, and its marks are the means around their 10% and 90% points. Its count includes its share of the bonds, so a formally empty shell has one too.", "Energies are from the Fermi level, and states are counted down to −12 eV, or −17 for La 5d, Sc 3d, Ge 4s and Ge 4p. A shell may have gaps between its marks, so its centre is a mean and needn't be a level. Weight in a distant band can pull a mark far out, and the centre too.", "Densities of states are of both spins, and are converged to about 5%, except beside narrow peaks and in dips. Those at the Fermi level are averaged over about 0.1 eV, so beside a steep edge they take in its tail.", "The rest of the states lies in shells that aren't named, such as most elements' outer s, or in no orbital, as between the atoms. Most metals' empty p shells aren't projected on, so their neighbours' counts and shares take in part of that weight.", "The d shells of La and Sc are wide enough to take in part of the neighbours' states, so their weight in the filled states and at the Fermi level can be too high.", "The f shell of La is empty in the free atom, so its count is mixed in from other states, and its weight in the filled states and at the Fermi level depends much on the projection."], "values": {"filled_shells": {"La 5d": {"electrons_per_atom": 2.1, "centre_eV": -2.38, "lower_mark_eV": -7.3, "upper_mark_eV": -0.5}, "La 4f": {"electrons_per_atom": 0.2, "centre_eV": -1.73, "lower_mark_eV": -4.9, "upper_mark_eV": -0.4}, "Sc 3d": {"electrons_per_atom": 1.9, "centre_eV": -2.49, "lower_mark_eV": -6.6, "upper_mark_eV": -0.5}, "Cu 3d": {"electrons_per_atom": 9.7, "centre_eV": -3.51, "lower_mark_eV": -4.2, "upper_mark_eV": -2.6}, "Ge 4s": {"electrons_per_atom": 1.4, "centre_eV": -8.91, "lower_mark_eV": -9.9, "upper_mark_eV": -5.0}, "Ge 4p": {"electrons_per_atom": 3.4, "centre_eV": -2.75, "lower_mark_eV": -5.0, "upper_mark_eV": -0.9}}, "states_at_the_fermi_level_per_eV_per_atom": 0.31, "mean_states_per_eV_per_atom_in_ranges_from_the_fermi_level": {"−1.5 to 0 eV": 0.49, "−0.3 to 0 eV": 0.24, "0 to 0.3 eV": 0.4, "0 to 1.5 eV": 0.47}, "shares_at_the_fermi_level_percent": {"La 5d": 34, "Sc 3d": 30, "Ge 4p": 16, "Cu 3d": 10, "La 4f": 2, "Ge 4s": 1, "the rest": 8}, "states_at_the_fermi_level_per_eV_per_atom_of_its_element": {"La 5d": 0.64, "La 4f": 0.033, "Sc 3d": 0.56, "Cu 3d": 0.098, "Ge 4s": 0.007, "Ge 4p": 0.15}}, "structure": {"cell": {"a": 4.224, "c": 7.363}, "sites": [["La", "1a", 0, 0, 0], ["Sc", "1b", 0, 0, 0.5], ["Cu", "2d", "1/3", "2/3", 0.318], ["Ge", "2d", "1/3", "2/3", 0.721]], "relaxed_in": "r²SCAN", "starting_structure": "a calculated one from the Alexandria database"}, "ground_state": {"method": "r²SCAN", "program": "our DFT code", "energy_above_hull_meV_per_atom": 0, "magnetic_order": "none"}, "notes_on_the_results": {"notes": ["Within 1.5 eV of the Fermi level the density of states, per eV and atom and averaged over about 0.1 eV, is highest (0.94) at the lower end of that range. Within 1.5 eV of the Fermi level it is lowest (0.22) at −0.15 eV."]}, "run_times": {"this_property": ["Our DFT code, r²SCAN single point with density of states (6 atoms, 500 k-points, 2,916-point k-mesh for the density of states): 13 s on 16 vCPUs (AMD EPYC)."]}}